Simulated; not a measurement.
{"formula": "Ba2Rh4Sn3Sb", "space_group": "P-4m2", "property": "electric field gradients and quadrupole couplings", "method": {"name": "r²SCAN", "program": "dft", "known_error": "In our tests on 74 crystals, none a known magnet or with a U, 83 quadrupole couplings lay typically 10% from the measured ones, but small ones can be far off, and in four salts with nearly degenerate d orbitals Fe's Mössbauer splittings were mostly 1.6 to 3 times too large."}, "notes": ["The gradients are for atoms at rest. Vzz is the tensor's principal value of largest size. A coupling is the size of eQVzz/h, for the isotope's tabulated quadrupole moment Q (Stone, IAEA, INDC(NDS)-0833, 2021). A site's number counts its element's sites in the structure's order.", "Spin–orbit coupling is left out, which can move the gradients at and beside Sn and Sb. In our tests it moved some heavy elements' by next to nothing, and Bi's in Bi₂Se₃ by over half.", "The gradients are those of the magnetic state, whose order, uneven filling of the orbitals or slight distortion can give a site a gradient or an asymmetry that the structure's symmetry forbids. Where it makes a site's atoms differ, the largest is given. An NQR line leaves out the hyperfine field of that order, which would split it."], "caution": "Some of these results are doubtful; see the notes after them.", "values": {"sites": {"Ba": {"Vzz_1e21_V_per_m2": -0.53, "asymmetry": 0.37, "isotope": "137Ba", "quadrupole_coupling_size_MHz": 3.02, "highest_NQR_line_MHz": 1.54}, "Rh1": {"Vzz_1e21_V_per_m2": 1.72, "asymmetry": 0.0}, "Rh2": {"Vzz_1e21_V_per_m2": 2.22, "asymmetry": 0.0}, "Rh3": {"Vzz_1e21_V_per_m2": 5.04, "asymmetry": 0.7}, "Sn1": {"Vzz_1e21_V_per_m2": -10.8, "asymmetry": 0.0}, "Sn2": {"Vzz_1e21_V_per_m2": -8.0, "asymmetry": 0.09}, "Sb": {"Vzz_1e21_V_per_m2": -15.5, "asymmetry": 0.0, "Vzz_axis": "along c", "isotope": "121Sb", "quadrupole_coupling_size_MHz": 203, "highest_NQR_line_MHz": 61.0}}}, "structure": {"cell": {"a": 4.688, "c": 10.609}, "sites": [["Ba", "2g", 0, 0.5, 0.2455], ["Rh", "1a", 0, 0, 0], ["Rh", "1b", 0.5, 0.5, 0], ["Rh", "2g", 0, 0.5, 0.6226], ["Sn", "1c", 0.5, 0.5, 0.5], ["Sn", "2g", 0, 0.5, 0.879], ["Sb", "1d", 0, 0, 0.5]], "relaxed_in": "r²SCAN", "starting_structure": "a calculated one from the Alexandria database"}, "ground_state": {"method": "r²SCAN", "program": "dft", "energy_above_hull_meV_per_atom": 39, "magnetic_order": "ferromagnetic", "kind_of_order_is_decided_in_this_method": false}, "notes_on_the_results": {"notes": ["By Löwdin's projections, Sb's p orbital along the axis of Vzz holds 1.20 electrons, and the two across it 1.04 each on average. These counts move charge from anions to cations, so they compare only between sites with like neighbours, and to about 0.03 electron. In our tests an imbalance of under 0.2 electron followed the gradient poorly.", "At Ba, Rh1, Rh2, Rh3, Sn1 and Sn2, a coarser mesh of k-points may change the gradient by up to a quarter, or by 0.04 × 10²¹ V/m² where it is small.", "The remaining notes are on the crystal's structure and ground state.", "The magnetic order is undecided, since the lowest states are too close to rank with confidence. DFT often gives a metal weak moments that the real one lacks, so this one's may not be real."]}, "run_times": {"this_property": ["r²SCAN single point with electric field gradients, 2 runs (10 atoms, spin-polarised): 64 s (784 k-points) and 80 s (1,690 k-points) on 16 vCPUs (AMD EPYC).", "r²SCAN single point (10 atoms, 384 k-points, spin-polarised): 56 s on 16 vCPUs (AMD EPYC).", "Together these used 53 vCPU-minutes."]}}